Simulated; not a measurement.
{"formula": "Na3Sr2WO6", "space_group": "C2/m", "property": "a calculation that gave no result", "of": {"calculation": "magnetocrystalline anisotropy", "settings": {"functional": "r2SCAN", "self-consistent": false}}, "method": {"name": "magnetocrystalline anisotropy, for the crystal as relaxed in r²SCAN+U (U = 3 eV on W)", "program": "dft"}, "notes": ["The remaining notes are on the crystal's structure and ground state.", "The gap in r²SCAN+U may be too narrow, but a U on Mo or W can also open a gap in a crystal that is really a metal.", "The magnetic orders were compared without spin–orbit coupling, which is strong on W, and can change which is lowest.", "r²SCAN+U can choose the wrong magnetic order, or give one to a crystal that really has none.", "A U can give moments to a compound with one d electron that really has none, as it does the metal SrVO₃, and VO₂, whose ions really pair."], "caution": "The crystal's structure or ground state is in some doubt; see the notes after the results.", "structure": {"cell": {"a": 5.986, "b": 10.38, "c": 5.785, "beta": 109.94}, "sites": [["Na", "2a", 0, 0, 0], ["Na", "4g", 0, 0.3464, 0], ["Sr", "4h", 0, 0.1705, 0.5], ["W", "2d", 0, 0.5, 0.5], ["O", "4i", 0.2982, 0, 0.6993], ["O", "8j", 0.2145, 0.3604, 0.7216]], "relaxed_in": "r²SCAN+U (U = 3 eV on W)", "starting_structure": "a calculated one from the Alexandria database"}, "ground_state": {"method": "r²SCAN+U", "program": "dft", "energy_above_hull_meV_per_atom": 69, "magnetic_order": "antiferromagnetic"}, "notes_on_the_results": {"notes": ["The anisotropy is not settled, since second variation couldn't be solved, and self-consistent runs alone aren't made for an order of so low a symmetry. The finest k-mesh has 54 points, with a smearing of 0.05 eV.", "The remaining notes are on the crystal's structure and ground state.", "The lowest calculated mixture of competing phases rests on the fitted energy of W, with which that metal's compounds are usually off by 0.1 eV for each of its atoms, and seldom by over 0.3. Alloys and other metal-rich compounds of W are left out in r²SCAN+U, and one of them might lower the mixture."]}, "run_times": {"this_calculation": ["r²SCAN single point with force-theorem magnetic anisotropy, stopped by an error (24 atoms, 30 k-points, spin-polarised): 39 s on 16 vCPUs (Intel Xeon).", "r²SCAN single point (24 atoms, 30 k-points, spin-polarised): 37 s on 4 vCPUs (AMD EPYC).", "r²SCAN single point (24 atoms, 54 k-points, spin-polarised): 23 s on 16 vCPUs (Intel Xeon).", "pymatgen, Ewald sums of magnetic dipoles: 1 s on 4 vCPUs (Intel Xeon).", "Together these used 19 vCPU-minutes."]}}